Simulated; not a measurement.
{"formula": "Y5NiSe4", "space_group": "I4/m", "property": "relaxed structure and formation energy", "method": {"name": "r²SCAN", "program": "dft", "known_error": "On compounds other than oxides and halides in our tests, it missed measured formation enthalpies by 0.06 eV per atom and volumes by 1.6% on average. Its competing phases and elements may have used any of our builds. Put on one zero, their energies agreed within 0.13 meV per atom in nine of ten, but about one magnetic run in fifty ended in another state."}, "notes": ["A learned potential took the relaxation's first steps, and DFT finished it. No distortion of lower symmetry was looked for, except any that an order of spins or orbitals brings, so the crystal may be unstable against one.", "The hull is built from a list of measured and predicted phases of these elements, in the same method. Most of those were relaxed by a learned potential and then loosely by DFT, which in a few left the potential's cell as it was.", "In our tests the cohesive energies of 22 transition metals missed by 0.4 eV per atom on average, and a compound carries its elements' errors in proportion.", "The states at the Fermi level are averaged over about 0.1 eV.", "A label such as Y1 counts that element's sites, in the structure's order.", "The formation energy is relative to hcp Y (ferromagnetic in r²SCAN, unlike the real metal; the moments lower that metal by about 40 meV per Y atom), ferromagnetic fcc Ni and trigonal Se.", "Our list of phases has no other structure of this formula, so none was compared."], "caution": "Some of these results are doubtful; see the notes after them.", "values": {"formation_energy_eV_per_atom": -1.709, "energy_above_hull_meV_per_atom": 33, "cohesive_energy_eV_per_atom": 5.25, "band_gap_eV": 0.0, "states_at_fermi_level_per_eV_per_atom": 0.52, "unenhanced_sommerfeld_coefficient_mJ_per_K2_per_mol_of_atoms": 1.22, "density_g_per_cm3": 5.68, "volume_Å3_per_atom": 23.94, "magnetic_order": "ferromagnetic", "kind_of_order_is_decided_in_this_method": false, "net_moment_μB_per_formula_unit": 0.86, "dimensions_of_bonding": 3, "is_polar": false, "nearest_neighbours_Å": {"Y–Ni": 2.65, "Y–Se": 2.87}, "neighbours": {"Y1": "2 Ni at 2.90 Å and 4 Se at 2.90 Å", "Y2": "1 Ni at 2.65 Å and 5 Se at 2.87 to 3.01 Å", "Ni": "6 Y (4 at 2.65 and 2 at 2.90 Å) [octahedron]", "Se": "6 Y at 2.87 to 3.01 Å"}, "shortest_distances_of_other_pairs_Å": {"Y–Y": 3.75}, "lowest_mixture_of_other_formulas": [{"formula": "Y6NiSe5", "space_group": "C2/m", "share_of_atoms": 0.96, "formation_energy_eV_per_atom": -1.799, "structure_is_from": "Alexandria"}, {"formula": "YNi", "space_group": "Pnma", "share_of_atoms": 0.04, "formation_energy_eV_per_atom": -0.374, "structure_is_from": "the Materials Project"}], "energy_above_that_mixture_meV_per_atom": 33}, "structure": {"cell": {"a": 9.085, "c": 5.8}, "sites": [["Y", "2a", 0, 0, 0], ["Y", "8h", 0.2237, 0.4062, 0], ["Ni", "2b", 0, 0, 0.5], ["Se", "8h", 0.0922, 0.694, 0]], "relaxed_in": "r²SCAN", "before_relaxation": {"source": "a calculated one from the Alexandria database", "space_group": "I4/m", "cell": {"a": 9.098, "c": 5.802}, "sites": [["Y", "2a", 0, 0, 0], ["Y", "8h", 0.2193, 0.4038, 0], ["Ni", "2b", 0, 0, 0.5], ["Se", "8h", 0.0923, 0.694, 0]]}}, "notes_on_the_results": {"notes": ["Through its 4 Se, Y1 shares edges with 4 Y, and corners with 12 Y (Y–Se–Y 85 to 172°). Through its 5 Se, Y2 shares edges with 8 Y, and corners with 9 Y (Y–Se–Y 80 to 177°). That count leaves out Ni.", "The relaxed crystal is itself among the listed phases, one from Alexandria.", "The magnetic order is undecided, since no order with opposed spins was tried. DFT often gives a metal weak moments that the real one lacks, so this one's may not be real."]}, "run_times": {"relaxation_and_ground_state": ["The learned potential PET-OMat, first guess at the structure, which DFT may not use (10 atoms): 10 s on 4 vCPUs (AMD EPYC).", "r²SCAN single point, 5 runs (10 atoms): from 11 s to 37 s (both of those: 160 k-points, spin-polarised, light settings) on 4 vCPUs, summing to 1.8 min.", "r²SCAN single point (10 atoms, 360 k-points, spin-polarised): 19 s on 16 vCPUs (AMD EPYC).", "r²SCAN relaxation, 2 runs (10 atoms): 10 s (160 k-points, 4 steps) and 22 s (180 k-points, spin-polarised, 5 steps) on 16 vCPUs (AMD EPYC).", "r²SCAN single point with band energies (10 atoms, 360 k-points, bands at 125 k-points, spin-polarised): 29 s on 16 vCPUs (AMD EPYC).", "Together these used 29 vCPU-minutes."]}}